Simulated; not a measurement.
{"formula": "YTiO3F", "space_group": "C2/m", "property": "refractive index and optical absorption", "method": {"name": "r²SCAN by independent particles, moved to HSE06's gap, without excitons, local fields, phonons or spin–orbit coupling", "program": "dft", "known_error": "In our tests on 54 crystals with direct gaps over 1.2 eV, it missed the refractive index measured below the gap by 3% on average, while Abbe numbers were about a quarter too high, and absorption near the edge was often only half the measured."}, "notes": ["The onsets share the error of HSE06's gap. In our tests on 35 oxides of early transition metals to which it gave over 4 eV, HSE06's gap was always wider than the measured one, mostly an edge of absorption, by 1.0 eV on average.", "Coordinates of k are in the reciprocal axes of the conventional cell.", "The remaining notes are on the crystal's structure and ground state.", "In a wide-gap oxide of Ti, V, Nb, Ta, Mo or W, the gap in r²SCAN is typically 0 to 15% below the measured edge of absorption, by our tests."], "structure": {"cell": {"a": 9.974, "b": 3.73, "c": 9.06, "beta": 105.25}, "sites": [["Y", "4i", 0.2376, 0, 0.1812], ["Ti", "4i", 0.384, 0, 0.5801], ["O", "4i", 0.1736, 0, 0.4306], ["O", "4i", 0.3625, 0, 0.779], ["O", "4i", 0.4256, 0, 0.3678], ["F", "4i", 0.1595, 0, 0.9232]], "relaxed_in": "r²SCAN", "starting_structure": "a calculated one, made by putting other elements into a structure from the Materials Project or the Crystallography Open Database and relaxing it with the learned potential PET-OMat"}, "values": {"refractive_index_at_long_wavelengths": 1.91, "electronic_permittivity": 3.63, "refractive_index_at_589_nm": 1.95, "refractive_index_at_589_nm_by_polarisation": {"at 44° from c": 1.91, "along b": 1.96, "at 28° from a": 1.96}, "birefringence_at_long_wavelengths": 0.044, "birefringence_at_589_nm": 0.05, "abbe_number": 32, "onset_of_direct_absorption_at_1_per_μm_eV": 5.34, "onset_above_band_gap_eV": 0.07, "onset_of_direct_absorption_at_10_per_μm_eV": 5.5, "direct_absorption_at_589_nm_per_μm": 0, "efficiency_of_an_ideal_solar_cell_0.5_μm_thick_by_direct_absorption_percent": 0.0}, "ground_state": {"method": "r²SCAN", "program": "dft", "energy_above_hull_meV_per_atom": 38, "magnetic_order": "none"}, "notes_on_the_results": {"notes": ["Every transition is moved up by 1.27 eV, which makes the least direct gap 5.34 eV, as in HSE06. The band gap in HSE06 is 5.27 eV, and without phonons nothing is absorbed between the two.", "The transition across r²SCAN's least direct gap, at the zone-boundary point k = (1, 0, −0.5), is weak: its Kane energy 2|p|²/m is 0.64 eV, as a mean over polarisations. The first transition at that point whose mean Kane energy is 1 eV or more lies 1.51 eV higher.", "Some polarisation reaches 1 per μm at 5.34 eV, and at 5.52 eV all of them do, a spread of 0.18 eV. The first polarisation lies along b and the last at 36° from a, 90° apart.", "Up to 12 eV, the mean ε₂, smoothed, has peaks of 3.5 at 5.7 eV, 4.6 at 6.2 eV and 4.8 at 9.7 eV."]}, "run_times": {"this_property": ["HSE06 single point with band energies (12 atoms, 36 k-points, bands at 4 k-points): 17 s on 16 vCPUs (AMD EPYC).", "r²SCAN single point with independent-particle optics, 2 runs (12 atoms, 120 k-points): 17 s (1 k-point for the optics, 41 empty bands) and 6.7 min (56 empty bands) on 4 vCPUs (AMD EPYC).", "Together these used 33 vCPU-minutes."]}}